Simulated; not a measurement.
{"material": "Al0.67Sc0.33N with Be on 18.8% of the cation sites and compensating vacancies on 6.25% of the N sites, stress-free", "series": ["Wurtzites with 9 Be on cation sites and 3 anion vacancies, in a cell of 48 formula units, stress-free: the host changes", "Al0.67Sc0.33N with 9 X on cation sites and 3 anion vacancies, in a cell of 48 formula units, stress-free: the element X changes", "Al0.67Sc0.33N with 3n Be on cation sites and n anion vacancies, in a cell of 48 formula units, stress-free: the number n changes"], "method": "Plane-wave PAW DFT in our DFT code, with static nuclei, in a neutral periodic cell of 48 formula units, Al23Sc16Be9N45. Structures were searched with the learned potential PET-MAD, which also proposed the steps, and relaxed on r²SCAN+rVV10's forces at the k-point (¼, ¼, ¼). Values in r²SCAN, PBEsol and LDA are each relaxed again in that functional, on its own lattice, and HSE06's are single points on the r²SCAN+rVV10 structures. Energies, gaps and charges are taken on four k-points that include Γ, after a search for lower electronic states, which also tries spin in the main method, and in the others if the gap is narrow. A gap is between the last filled and the first empty level there, a defect's included. The smooth cutoff is centred at 570 eV, or 510 eV in HSE06. The cell's size and c/a are free, and it keeps its hexagonal shape. The cations are in one fixed quasi-random arrangement. Coordinations are Hoppe's effective ones, with their weighted bond lengths. The dopants' and vacancies' sites aren't searched again in the reversed state, so it can differ in energy.", "known_errors": ["The checks against measurements give mean differences, for r²SCAN+rVV10 unless another method is named. Our marks were set beforehand. A value's is in brackets, and changes between compositions or stresses have to be within 50% of their size, with 80% going the right way.", "The polarisation, against the remanent one of AlScN, AlBN, AlYN, AlGdN, GaScN and ZnMgO films: 7% off on 15 values (mark 10%); the changes are 37% off; 6 of 6 go the right way. This met our marks.", "The steepest slope of a uniform reversal's energy against its polarisation, in stress-free cells, against alloy films' coercive fields: 4.0 times as large on 9 values (mark 50%). This missed our marks. In clamped AlScN it's 6 times. Films switch by nuclei and moving walls.", "That slope's relative changes, against those of coercive fields: the changes are 39% off; 12 of 14 go the right way. This met our marks.", "Barriers have no measured values. Other dopants weren't checked, nor the effects of vacancies.", "VASP's r²SCAN+rVV10 differs by 1% on 6 barriers (of 228 meV per formula unit on average).", "In undoped crystals, on 24 barriers (of 409 meV per formula unit on average), the differences from the RPA are 3% for r²SCAN+rVV10, 4% for r²SCAN, 8% for PBEsol, 4% for LDA and 2% for HSE06.", "The free path is searched twice, the second time harder, and the lower sound one is kept. ", "Our DFT code warns that the Berry phases' mesh is coarse, but 2×2×4 k-points changed 7 polarisations by 0.2% at most.", "Another quasi-random arrangement of the dopants changed 12 uniform barriers by 4% on average, and 19 meV per formula unit at most."], "starting_state": {"r²SCAN+rVV10": {"a_A": 3.3, "c_A": 4.757, "c_over_a": 1.441, "mean_u": 0.4214, "least_and_most_buckling_of_a_column_A": [-0.02, 0.62], "volume_per_cation_site_A3": 22.44, "by_element": {"Al": {"coordination": 3.9, "bond_A": 1.893, "bader_charge_e": 2.49}, "Sc": {"coordination": 4.2, "bond_A": 2.102, "bader_charge_e": 1.88}, "Be": {"coordination": 2.9, "bond_A": 1.693, "bader_charge_e": 1.72}, "N": {"coordination": 3.4, "bond_A": 1.882, "bader_charge_e": -2.29}}}, "gap_eV": {"r²SCAN+rVV10": 2.23, "HSE06": 3.02}}, "uniform_reversal": {"by the layered hexagonal structure": {"motion": "Each buckled layer flattens, and buckles the other way.", "no_band_to_a_reversed_state": "In r²SCAN+rVV10 the reversed state had 1 of its 24 columns turn back. It ended with a mean buckling of 0.41 Å the reversed way, 2 columns flat, and its atoms 0.23 Å rms sideways from their sites."}}, "run_times": ["one route's r²SCAN+rVV10 relaxations and elastic bands in our DFT code, with starts and steps from PET-MAD (93 atoms): 568 s on 8 vCPUs (Intel Xeon).", "r²SCAN+rVV10 single points in our DFT code, with a search for lower electronic states and Bader charges (93 atoms): 435 s on 8 vCPUs (AMD EPYC).", "the phases, bands and saddle relaxed again in r²SCAN, in our DFT code, with steps from PET-MAD (93 atoms): 124 s on 8 vCPUs (AMD EPYC).", "r²SCAN single points in our DFT code, with a search for lower electronic states (93 atoms): 196 s on 8 vCPUs (AMD EPYC).", "the phases, bands and saddle relaxed again in PBEsol, in our DFT code, with steps from PET-MAD (93 atoms): 109 s on 8 vCPUs (AMD EPYC).", "PBEsol single points in our DFT code, with a search for lower electronic states (93 atoms): 47 s on 8 vCPUs (AMD EPYC).", "the phases, bands and saddle relaxed again in LDA, in our DFT code, with steps from PET-MAD (93 atoms): 130 s on 8 vCPUs (AMD EPYC).", "LDA single points in our DFT code, with a search for lower electronic states (93 atoms): 63 s on 8 vCPUs (Intel Xeon).", "HSE06 single points in our DFT code, with a search for lower electronic states (93 atoms): 426 s on 16 vCPUs (AMD EPYC)."]}